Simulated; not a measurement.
{"formula": "Ra2CeReO6", "space_group": "Fm-3m", "property": "magnetocrystalline anisotropy and orbital moments", "method": {"name": "r²SCAN with spin–orbit coupling, in the projected form, by second variation", "program": "dft", "known_error": "On insulators with first-row d³ or high-spin d⁵ ions in our tests, it missed the measured anisotropy by up to 0.35 meV per magnetic atom. On eight of those in the DFT code, second variation missed by up to 0.13 meV, which was half of that crystal's measured value, and gave the wrong sign for one with a tiny anisotropy. r²SCAN has no unique form for spins that can tilt. On 60 random magnets with small cells, in the DFT code but with older PAW data and coarser k-meshes, the spin–orbit part in its multicollinear form, which we trust less, differed from the projected form's by a median of 21%, and had the other sign for 6. In the projected form, second variation came within 10% of self-consistent runs for 56 of the 58 of those that had both."}, "notes": ["These values belong to the calculated collinear order, which may well not be the real one, and another order would have others.", "With so heavy an element, second variation can be a third off a self-consistent result.", "With 4d and 5d ions we have set three insulators against measurements, whose sizes are uncertain by a factor of two or three. For SrRu₂O₆ and NaOsO₃ r²SCAN gave the measured easy axis, but a smaller size, by up to about five times, or fifteen with canting left out. For (NH₄)₂ReF₆, with rubidium standing in for its ammonium, it gave about twice the size that a powder's susceptibility suggests, and the other sign.", "The anisotropy is for 0 K, and includes the dipolar energy. We haven't tested the orbital moments against measurements.", "The remaining notes are on the crystal's structure and ground state.", "Nearly all the compounds of Ra from which the hull is built are copies of like elements' compounds, so a missing competing phase is likelier than usual.", "The ground state's two gaps alone don't show whether spin–orbit coupling has inverted the bands.", "The magnetic orders were compared without spin–orbit coupling, which is strong on Re, and can change which is lowest.", "r²SCAN+U can choose the wrong magnetic order, or give one to a crystal that really has none."], "caution": "The crystal's structure or ground state is in some doubt; see the notes after the results.", "values": {"anisotropy_constant_MJ_per_m3": 2.56, "anisotropy_energy_meV_per_magnetic_atom": 2.5, "easy_axis": "c", "direction_is_clear_of_the_known_error": true, "orbital_moments_μB": {"spins along c": {"Ce": -0.193, "Re": -0.153, "O": 0.003}, "spins along a": {"Ce": -0.015, "Re": -0.145, "O": 0.003}}}, "structure": {"cell": {"a": 8.573}, "sites": [["Ra", "8c", 0.25, 0.25, 0.25], ["Ce", "4a", 0, 0, 0], ["Re", "4b", 0.5, 0.5, 0.5], ["O", "24e", 0.265, 0, 0]], "relaxed_in": "r²SCAN+U (U = 1 eV on Ce)", "starting_structure": "a guess, made by putting other elements into another crystal's structure, with its cell estimated from like compounds, by learned potentials and a fit to DFT's volumes"}, "ground_state": {"method": "r²SCAN+U", "program": "dft", "energy_above_hull_meV_per_atom": 0, "magnetic_order": "antiferromagnetic"}, "notes_on_the_results": {"notes": ["In the calculated order, spins are opposed in 2/3 of the Re–Re pairs at 6.06 Å and in none at 8.57 Å. The real crystal's pattern can be another.", "Spin–orbit coupling is added to the collinear state by second variation. In r²SCAN the spin moments within atomic spheres are Ce ±0.16, Re ±1.25, O ±0.04 μB. This calculation leaves out the U, so its moments and gap differ from the ground state's. Without spin–orbit coupling, and on a rough k-mesh, the gap is about 0.3 eV.", "The easy axis is c. Spins at right angles to it, along a, cost 2.51 meV per magnetic atom more, so K = 2.56 MJ/m³. The order has less symmetry than the crystal, and this is for the domain whose spins are reversed by the shortest step along [011] and kept by that along [110].", "In meV per magnetic atom, the energy along a less that along c is made of +2.53 from spin–orbit coupling in second variation and −0.01 from the dipolar fields between the atoms (without a sample's shape). Half the change in each element's spin–orbit energy is Ra −0.16, Ce +1.01, Re +1.43, O +0.00. That splits what two elements cause together equally between them, and would add up to the first part if second order were exact.", "Orbital moments are means over a site's atoms, projected on orthogonalised (Löwdin) atomic orbitals, in second variation, and positive where parallel to the atom's spin.", "The dipolar part is summed over the spin density of the run without spin–orbit coupling. It leaves out each atom's field on itself, taking an atom to be all the points that lie nearest to it.", "In its projected form, r²SCAN sees the spin density only along the direction that is being tested, so a tilt of the spins away from that direction has no exchange field.", "The finest k-mesh has 512 points, with a smearing of 0.05 eV. The directions are compared by their free energies at that smearing. The PAW data and the cutoff, of 594 eV, are the defaults of the DFT code.", "The remaining notes are on the crystal's structure and ground state.", "The crystal has moments on Re, which has no U, and in our tests on such compounds so narrow a gap in r²SCAN+U was typically a seventh of HSE06's."]}, "run_times": {"this_property": ["r²SCAN single point (20 atoms, 64 k-points, spin-polarised): 16 s on 4 vCPUs (Intel Xeon).", "NumPy and SciPy, dipolar sum over the spin density: 8 s on 4 vCPUs (Intel Xeon).", "r²SCAN single point with force-theorem magnetic anisotropy, continued from the converged state, 2 runs (20 atoms, 64 k-points, spin-polarised): 63 s and 2.8 min (512-point k-mesh for the non-self-consistent bands) on 4 vCPUs (Intel Xeon).", "Together these used 17 vCPU-minutes."]}}